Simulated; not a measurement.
{"material": "ZrO2 with Ga on 6.25% of the cation sites, Sc on 6.25% of the cation sites and compensating vacancies on 3.12% of the O sites, stress-free", "series": ["ZrO2 with 2 X on cation sites, 2 Sc on cation sites and 2 anion vacancies, in a cell of 32 formula units, stress-free: the element X changes", "Fluorite oxides with 2 Ga on cation sites, 2 Sc on cation sites and 2 anion vacancies, in a cell of 32 formula units, stress-free: the host changes", "ZrO2 with n Ga on cation sites, n Sc on cation sites and n anion vacancies, in a cell of 32 formula units, stress-free: the number n changes"], "method": "Plane-wave PAW DFT in our DFT code, with static nuclei, in a neutral periodic cell of 32 formula units, Zr28Ga2Sc2O62. Structures were searched with the learned potential PET-MAD, which also proposed the steps, and relaxed on r²SCAN+rVV10's forces at the k-point (¼, ¼, ¼). Values in r²SCAN, PBEsol and LDA are each relaxed again in that functional, on its own lattice, and HSE06's are single points on the r²SCAN+rVV10 structures. Energies, gaps and charges are taken on four k-points that include Γ, after a search for lower electronic states, which also tries spin in the main method, and in the others if the gap is narrow. A gap is between the last filled and the first empty level there, a defect's included. The smooth cutoff is centred at 570 eV, or 510 eV in HSE06. The cell's edges are free and its angles held, but for the monoclinic phase's own. The polar phase's long axis is a, its polar and spacer layers alternate along b, and its polar axis is c. Space groups are those of the pure oxides. Each phase was tested for a plateau by relaxing its atoms further, towards 0.001 eV/Å, and then its cell if they moved, and any fall of over 0.5 meV per formula unit was kept. The cations are in one fixed quasi-random arrangement. Coordinations are Hoppe's effective ones, with their weighted bond lengths. PET-MAD tried each compensating vacancy or guest anion on each site in turn, separately in each stress-free phase. With several such vacancies that reaches only a few of their arrangements, so a phase's lowest one may lie several to tens of meV per formula unit under the one that is given. The search for the tetragonal phase leans against forms in which Hf and Zr lose their eighth bond, and of two searches for a sevenfold phase, one that keeps it whole is preferred to one that half collapses. Two cells' levels are lined up by the mean electrostatic potential at their O atoms. There is no vibrational, surface or interface energy.", "known_errors": ["The checks against measurements give mean differences, for r²SCAN+rVV10 unless another method is named. Our marks were set beforehand. A value's is in brackets, and changes between compositions or stresses have to be within 50% of their size, with 80% going the right way.", "The polar phase's lattice constants, against measured ones of HfO2 with Ce, Y or Zr and of ZrO2: 0.6% off on 16 values (mark 1%). This met our marks.", "The HSE06 gap, against a film of Hf0.5Zr0.5O2: 6% too high on 1 value (mark 10%). This met our marks.", "The tetragonal phase's energy over the monoclinic's at 0 K, against the heats of that change in hot HfO2 and ZrO2: 28% too high on 2 values (mark 30%); the change is 98% off. This missed our marks.", "Whether the dopants with which one lab found a high remanent polarisation (Y, La, Sr, Ba, Nd, Sm and Er) favour polar over monoclinic HfO2, at 6.25%, more than those with a low one (Al, Ga, In, Mg, Co and Ni): 42 of 42 pairs go the right way. This met our marks. The order within either group wasn't tested.", "Which way HfO2's phases move with more Y, Sr, Ba, Mg or Ce, against experiment: 5 of 6 go the right way. This met our marks. The wrong one is Mg's.", "Other dopants weren't checked, nor the effects of vacancies or strain.", "VASP's r²SCAN+rVV10 differs by 6% on 23 energies (of 36 meV per formula unit on average).", "In undoped crystals, on 33 energies (of 47 meV per formula unit on average), the differences from the RPA are 6% for r²SCAN+rVV10, 33% for r²SCAN, 13% for PBEsol, 35% for LDA and 50% for HSE06.", "A doped cell's stress-free phases are searched twice, the second time harder. So a lower form may remain.", "Another quasi-random arrangement of the dopants changed 84 energies between phases by 24% on average, and 28 meV per formula unit at most."], "doubts": ["Some of these results are doubtful; see the notes after them."], "energy_over_the_polar_phase_meV_per_formula_unit": {"monoclinic (P2₁/c)": {"r²SCAN+rVV10": -29.4, "r²SCAN": -42.2, "PBEsol": -44.8, "LDA": -33.7, "HSE06": -54.2, "methods_agree_on_the_sign": "yes"}, "antipolar orthorhombic (Pbca)": {"r²SCAN+rVV10": -2.0, "r²SCAN": 4.9, "PBEsol": -0.3, "LDA": -5.4, "HSE06": 8.7, "methods_agree_on_the_sign": "no"}, "tetragonal (P4₂/nmc)": {"r²SCAN+rVV10": -33.5, "r²SCAN": -23.0, "PBEsol": -32.8, "LDA": -55.6, "HSE06": -21.8, "methods_agree_on_the_sign": "yes"}}, "lowest_of_these": {"r²SCAN+rVV10": "tetragonal", "r²SCAN": "monoclinic", "PBEsol": "monoclinic", "LDA": "tetragonal", "HSE06": "monoclinic"}, "r²SCAN+rVV10_over_the_polar_phase_in_two_other_quasi_random_arrangements_searched_once_meV_per_formula_unit": [{"monoclinic": -23.6, "antipolar": -5.2, "tetragonal": -14.3}, {"monoclinic": -36.1, "antipolar": -15.4, "tetragonal": -28.5}], "changes": {"from": "ZrO2, stress-free", "the monoclinic (P2₁/c) phase's energy over the polar phase's, in meV per formula unit": {"r²SCAN+rVV10": 4.8, "r²SCAN": 8.2, "PBEsol": 7.9, "LDA": 5.8, "HSE06": 8.5, "methods_agree_on_the_sign": "yes"}, "the antipolar orthorhombic (Pbca) phase's energy over the polar phase's, in meV per formula unit": {"r²SCAN+rVV10": 11.8, "r²SCAN": 14.9, "PBEsol": 10.9, "LDA": 7.8, "HSE06": 16.1, "methods_agree_on_the_sign": "yes"}, "the tetragonal (P4₂/nmc) phase's energy over the polar phase's, in meV per formula unit": {"r²SCAN+rVV10": -60.3, "r²SCAN": -53.4, "PBEsol": -58.8, "LDA": -65.7, "HSE06": -53.5, "methods_agree_on_the_sign": "yes"}, "the polar phase's gap, in eV": {"r²SCAN+rVV10": -0.18, "r²SCAN": -0.11, "PBEsol": -0.14, "LDA": -0.19, "HSE06": -0.2, "methods_agree_on_the_sign": "yes"}, "the polar phase's last filled and first empty levels, in eV": {"HSE06": [0.01, -0.19]}}, "phases": {"polar orthorhombic (Pca2₁)": {"search": "PET-MAD relaxed 291 starts, of which 180 kept this phase, and r²SCAN+rVV10 refined 16.", "r²SCAN+rVV10": {"a_b_c_A": [5.257, 5.062, 5.08], "volume_per_cation_site_A3": 33.8, "by_element": {"Ga": {"coordination": 4.9, "bond_A": 1.957, "bader_charge_e": 2.0}, "Zr": {"coordination": 6.4, "bond_A": 2.133, "bader_charge_e": 2.68}, "Sc": {"coordination": 5.8, "bond_A": 2.097, "bader_charge_e": 2.11}, "O": {"coordination": 3.3, "bond_A": 2.119, "bader_charge_e": -1.34}}, "mean_anion_shifts_from_fluorite_A": {"tetragonal_along_a": 0.351, "polar_along_c": 0.229, "antipolar_along_c": 0.247}, "rms_shift_from_the_pure_phase_A": 0.26}, "r²SCAN": {"a_b_c_A": [5.271, 5.079, 5.095]}, "PBEsol": {"a_b_c_A": [5.244, 5.053, 5.07]}, "LDA": {"a_b_c_A": [5.192, 5.017, 5.03]}, "gap_eV": {"r²SCAN+rVV10": 4.22, "r²SCAN": 4.29, "PBEsol": 3.73, "LDA": 3.71, "HSE06": 5.32}, "lowest_sites_found": [{"what": "anion vacancy", "bonded_sites": ["Ga", "Zr", "Zr"], "nearest_dopant_A": 2.1, "nearest_vacancy_A": 2.7}, {"what": "anion vacancy", "bonded_sites": ["Sc", "Zr", "Zr"], "nearest_dopant_A": 2.2, "nearest_vacancy_A": 2.7}]}, "monoclinic (P2₁/c)": {"search": "PET-MAD relaxed 171 starts, of which 171 kept this phase, and r²SCAN+rVV10 refined 18.", "r²SCAN+rVV10": {"a_b_c_A": [5.284, 5.143, 5.187], "angles_deg": [90.0, 90.0, 99.2], "volume_per_cation_site_A3": 34.78, "by_element": {"Ga": {"coordination": 5.3, "bond_A": 1.98, "bader_charge_e": 1.99}, "Zr": {"coordination": 6.5, "bond_A": 2.132, "bader_charge_e": 2.68}, "Sc": {"coordination": 6.7, "bond_A": 2.156, "bader_charge_e": 2.13}, "O": {"coordination": 3.4, "bond_A": 2.123, "bader_charge_e": -1.34}}}, "r²SCAN": {"a_b_c_A": [5.313, 5.162, 5.187], "angles_deg": [90.0, 90.0, 99.4]}, "PBEsol": {"a_b_c_A": [5.281, 5.139, 5.175], "angles_deg": [90.0, 90.0, 99.6]}, "LDA": {"a_b_c_A": [5.228, 5.095, 5.142], "angles_deg": [90.0, 90.0, 99.4]}, "gap_eV": {"r²SCAN+rVV10": 3.97, "r²SCAN": 4.0, "PBEsol": 3.52, "LDA": 3.5, "HSE06": 5.08}, "last_filled_and_first_empty_levels'_shifts_from_the_polar_phase_eV": {"HSE06": [0.07, -0.16]}, "lowest_sites_found": [{"what": "anion vacancy", "bonded_sites": ["Ga", "Zr", "Zr"], "nearest_dopant_A": 2.1, "nearest_vacancy_A": 2.8}, {"what": "anion vacancy", "bonded_sites": ["Ga", "Zr", "Zr"], "nearest_dopant_A": 2.0, "nearest_vacancy_A": 2.8}]}, "antipolar orthorhombic (Pbca)": {"search": "PET-MAD relaxed 171 starts, of which 171 kept this phase, and r²SCAN+rVV10 refined 18.", "r²SCAN+rVV10": {"a_b_c_A": [5.212, 5.04, 5.075], "volume_per_cation_site_A3": 33.32, "by_element": {"Ga": {"coordination": 5.5, "bond_A": 1.996, "bader_charge_e": 2.01}, "Zr": {"coordination": 6.6, "bond_A": 2.14, "bader_charge_e": 2.68}, "Sc": {"coordination": 6.0, "bond_A": 2.142, "bader_charge_e": 2.12}, "O": {"coordination": 3.4, "bond_A": 2.13, "bader_charge_e": -1.34}}}, "r²SCAN": {"a_b_c_A": [5.224, 5.052, 5.088]}, "PBEsol": {"a_b_c_A": [5.201, 5.03, 5.065]}, "LDA": {"a_b_c_A": [5.157, 4.995, 5.024]}, "gap_eV": {"r²SCAN+rVV10": 4.09, "r²SCAN": 4.11, "PBEsol": 3.61, "LDA": 3.61, "HSE06": 5.21}, "last_filled_and_first_empty_levels'_shifts_from_the_polar_phase_eV": {"HSE06": [-0.01, -0.11]}, "lowest_sites_found": [{"what": "anion vacancy", "bonded_sites": ["Ga", "Zr", "Zr"], "nearest_dopant_A": 2.1, "nearest_vacancy_A": 4.8}, {"what": "anion vacancy", "bonded_sites": ["Ga", "Sc", "Zr", "Zr"], "nearest_dopant_A": 2.2, "nearest_vacancy_A": 4.8}]}, "tetragonal (P4₂/nmc)": {"search": "PET-MAD relaxed 171 starts, of which 171 kept this phase, and r²SCAN+rVV10 refined 18.", "r²SCAN+rVV10": {"a_b_c_A": [5.101, 5.09, 5.082], "volume_per_cation_site_A3": 32.99, "by_element": {"Ga": {"coordination": 4.0, "bond_A": 1.894, "bader_charge_e": 1.98}, "Zr": {"coordination": 6.8, "bond_A": 2.155, "bader_charge_e": 2.69}, "Sc": {"coordination": 6.6, "bond_A": 2.164, "bader_charge_e": 2.13}, "O": {"coordination": 3.4, "bond_A": 2.14, "bader_charge_e": -1.35}}, "rms_shift_from_the_pure_phase_A": 0.25, "share_of_Hf_and_Zr_with_eight_bonds_of_those_that_vacancies_allow": 0.95}, "r²SCAN": {"a_b_c_A": [5.122, 5.103, 5.089]}, "PBEsol": {"a_b_c_A": [5.088, 5.078, 5.07]}, "LDA": {"a_b_c_A": [5.04, 5.033, 5.034]}, "gap_eV": {"r²SCAN+rVV10": 4.34, "r²SCAN": 4.33, "PBEsol": 3.85, "LDA": 3.91, "HSE06": 5.48}, "last_filled_and_first_empty_levels'_shifts_from_the_polar_phase_eV": {"HSE06": [-0.06, 0.1]}, "lowest_sites_found": [{"what": "anion vacancy", "bonded_sites": ["Ga", "Zr", "Zr", "Zr"], "nearest_dopant_A": 2.4, "nearest_vacancy_A": 6.0}, {"what": "anion vacancy", "bonded_sites": ["Ga", "Sc", "Zr", "Zr"], "nearest_dopant_A": 2.1, "nearest_vacancy_A": 6.0}]}, "non-polar orthorhombic (Pbcn)": {"search": "PET-MAD relaxed 387 starts, of which 0 kept this phase, and r²SCAN+rVV10 refined 2.", "not_found": "In r²SCAN+rVV10 it relaxed to a structure nearer to the tetragonal phase. It ended 0.25 Å rms from the pure tetragonal phase, with 0 atoms over 0.7 Å from its sites, and 14% of the way to the antipolar phase. That end lies at -21.4 meV per formula unit from the polar phase."}}, "r²SCAN+rVV10_structure_of_the_polar_phase": {"cell_A": [[10.515, 0.0, 0.0], [0.0, 10.123, 0.0], [0.0, 0.0, 10.16]], "fractional_positions": {"Ga": "0.9955 0.0020 0.0060; 0.5277 0.4988 0.5167", "Zr": "0.0173 0.0073 0.4960; 0.9872 0.2396 0.2421; 0.9809 0.2335 0.7525; 0.0178 0.5103 0.9951; 0.0074 0.5011 0.5014; 0.9924 0.7523 0.2434; 0.9867 0.7456 0.7433; 0.2406 0.0162 0.2368; 0.2368 0.0176 0.7584; 0.2722 0.2641 0.0180; 0.2619 0.2465 0.5026; 0.2364 0.5091 0.7393; 0.2721 0.7317 0.9903; 0.2541 0.7288 0.4748; 0.5055 0.0183 0.0197; 0.5124 0.0063 0.4987; 0.4919 0.2667 0.2710; 0.4832 0.2434 0.7532; 0.5216 0.5129 0.9952; 0.4967 0.7370 0.2598; 0.7359 0.0068 0.2475; 0.7222 0.0023 0.7534; 0.7618 0.2424 0.9972; 0.7651 0.2362 0.4973; 0.7392 0.5040 0.2524; 0.7399 0.5067 0.7483; 0.7686 0.7437 0.9971; 0.7612 0.7399 0.5001", "Sc": "0.2170 0.5044 0.2542; 0.4908 0.7244 0.7383", "O": "0.1452 0.1539 0.1300; 0.1142 0.1395 0.3751; 0.1314 0.1472 0.6286; 0.0954 0.0938 0.8788; 0.0679 0.4034 0.1647; 0.1747 0.4058 0.4300; 0.0656 0.4065 0.6794; 0.1831 0.4099 0.9187; 0.1439 0.6462 0.1196; 0.0987 0.6355 0.3725; 0.1361 0.6409 0.6180; 0.1190 0.6507 0.8689; 0.0801 0.9072 0.1431; 0.1716 0.8935 0.3893; 0.0973 0.8954 0.6608; 0.3966 0.1345 0.1427; 0.3624 0.1152 0.3827; 0.3794 0.0961 0.6346; 0.3528 0.1134 0.8937; 0.3309 0.3670 0.1773; 0.4285 0.3587 0.4395; 0.3161 0.3373 0.6815; 0.4376 0.3459 0.9274; 0.4084 0.6441 0.1023; 0.3433 0.6293 0.3382; 0.3848 0.6130 0.6028; 0.3730 0.5994 0.8654; 0.3340 0.8947 0.0952; 0.4163 0.8492 0.4232; 0.3252 0.8476 0.8190; 0.6392 0.1392 0.1248; 0.6154 0.1380 0.3767; 0.6318 0.1398 0.6273; 0.6017 0.1400 0.8795; 0.5752 0.4115 0.1684; 0.6732 0.3944 0.4191; 0.5679 0.4068 0.6801; 0.6869 0.4102 0.9225; 0.6494 0.6458 0.1308; 0.6019 0.6270 0.3826; 0.6402 0.6330 0.6234; 0.6194 0.6470 0.8738; 0.5664 0.9090 0.1819; 0.6726 0.8972 0.4176; 0.5595 0.8980 0.6680; 0.6591 0.9016 0.9290; 0.8907 0.1047 0.1144; 0.8652 0.1044 0.3698; 0.8860 0.1001 0.6209; 0.8441 0.1163 0.8647; 0.8194 0.3383 0.1741; 0.9268 0.3409 0.4178; 0.8214 0.3413 0.6686; 0.9348 0.3405 0.9245; 0.8952 0.6114 0.1251; 0.8565 0.6088 0.3776; 0.8871 0.6094 0.6263; 0.8700 0.6108 0.8739; 0.8244 0.8471 0.1703; 0.9280 0.8454 0.4224; 0.8193 0.8439 0.6745; 0.9323 0.8541 0.9168"}}, "notes_on_the_results": {"doubts": ["The cell that is listed as the polar phase is strongly distorted, and lies 28% of the way to the tetragonal phase. The other energies count from it."]}, "run_times": ["one phase's search with PET-MAD, and its r²SCAN+rVV10 relaxations in our DFT code, 20 runs (94 atoms): 593 to 3,769 s each on 8 vCPUs (AMD EPYC, Intel Xeon).", "tighter r²SCAN+rVV10 relaxations of the phases in our DFT code, 12 runs (94 atoms): 43 to 132 s each on 8 vCPUs (AMD EPYC, Intel Xeon).", "r²SCAN+rVV10 single points in our DFT code, with a search for lower electronic states and Bader charges (94 atoms): 1,169 s on 8 vCPUs (Intel Xeon).", "the phases, bands and saddle relaxed again in r²SCAN, in our DFT code, with steps from PET-MAD (94 atoms): 1,686 s on 8 vCPUs (Intel Xeon).", "tighter r²SCAN relaxations of the phases in our DFT code (94 atoms): 421 s on 8 vCPUs (Intel Xeon).", "r²SCAN single points in our DFT code, with a search for lower electronic states (94 atoms): 393 s on 8 vCPUs (Intel Xeon).", "the phases, bands and saddle relaxed again in PBEsol, in our DFT code, with steps from PET-MAD (94 atoms): 862 s on 8 vCPUs (AMD EPYC).", "tighter PBEsol relaxations of the phases in our DFT code (94 atoms): 209 s on 8 vCPUs (Intel Xeon).", "PBEsol single points in our DFT code, with a search for lower electronic states (94 atoms): 151 s on 8 vCPUs (AMD EPYC).", "the phases, bands and saddle relaxed again in LDA, in our DFT code, with steps from PET-MAD (94 atoms): 421 s on 8 vCPUs (Intel Xeon).", "tighter LDA relaxations of the phases in our DFT code (94 atoms): 217 s on 8 vCPUs (Intel Xeon).", "LDA single points in our DFT code, with a search for lower electronic states (94 atoms): 231 s on 8 vCPUs (Intel Xeon).", "HSE06 single points in our DFT code, with a search for lower electronic states (94 atoms): 4,208 s on 16 vCPUs (Intel Xeon).", "r²SCAN+rVV10 single points in our DFT code, with a search for lower electronic states, 2 runs (94 atoms): 148 to 292 s each on 8 vCPUs (Intel Xeon).", "HSE06 single points in our DFT code, with a search for lower electronic states (94 atoms): 12 s on one H100."]}